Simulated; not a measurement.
{"formula": "Cu2HgGeSe2S2", "space_group": "C2", "property": "point defect", "of": {"defect": "N on Se's site"}, "method": {"name": "HSE06 supercell at one k-point, with the atoms held where r²SCAN left them after a search in PBEsol, and corrected for its size", "program": "VASP 6.6.1, with our DFT code for the band gap and the permittivities, our DFT code for the step to the valence-band top, and pydefect 0.10.1 for the correction", "known_error": "Only two deep acceptors' levels were checked, which were 0.06 and 0.13 eV deeper than measured; those tests had no host whose gap r²SCAN closes. Any check of this hybrid's levels against measurement, here or in the notes, used r²SCAN's step from the supercell's highest filled level to the valence-band top. None was repeated with the hybrid's own step, which is used here. That step is calculated in our DFT code, and is taken to be the same in VASP."}, "notes": ["Charges from +1 to −1 were calculated, in a supercell of 48 atoms whose images lie 10.4 Å apart. There, at one mean-value k-point, away from Γ, VASP relaxed eight defect structures with PBEsol, and then, with r²SCAN, the best at each charge that the defect held. A relaxation stops, often at its first step in the second functional, once it is predicted to gain under 4 meV more in the first or 8 meV in the second, and that gain is counted. One that runs out of steps may have up to 50 meV left. The size correction (after Kumagai and Oba) uses a static permittivity of 13.8 to 16.2 by axis, from our DFT code's perturbation theory with r²SCAN. That functional gives this crystal a direct gap of only 0.06 eV, so the permittivity is a rough one, from a coarse k-mesh that avoids the points of high symmetry.", "Only the nearest neighbours are listed, so longer bonds may be left out.", "The remaining notes are on the crystal's structure and ground state.", "The ground state's two gaps alone don't show whether spin–orbit coupling has inverted the bands.", "r²SCAN puts Cu's and Ag's filled d levels too high, so such a compound's gap is typically 0.6 to 1.1 eV too narrow, and can close."], "caution": "Some of these results are doubtful; see the notes after them.", "structure": {"cell": {"a": 12.11, "b": 5.64, "c": 5.656, "beta": 117.1}, "sites": [["Cu", "4c", 0.2505, 0, 0.2803], ["Hg", "2a", 0, 0.5024, 0], ["Ge", "2b", 0, 0.0176, 0.5], ["Se", "4c", 0.1398, 0.7805, 0.8652], ["S", "4c", 0.1323, 0.234, 0.4036]], "relaxed_in": "r²SCAN", "starting_structure": "a calculated one from the Open Quantum Materials Database"}, "values": {"host_band_gap_eV": 0.76, "stable_charges": [0, -1], "transition_levels": [{"charges": "0/-1", "above_valence_band_eV": null, "below_conduction_band_eV": null}]}, "ground_state": {"method": "r²SCAN", "program": "our DFT code", "energy_above_hull_meV_per_atom": 19, "magnetic_order": "none"}, "notes_on_the_results": {"notes": ["VASP then ran HSE06 on two of the defect's structures and on the perfect cell, with the atoms held. Those are the states that were stable in r²SCAN or might become so, and the hybrid hasn't tested any other charge. The valence-band top is the perfect cell's highest level, moved by HSE06's own step from its k-point to the true top, and the gap of 0.8 eV is HSE06's by our DFT code. Spin–orbit coupling is left out, and may narrow that gap by up to a few tenths of an eV. The step from the perfect cell's highest filled level to the valence-band top is 0.26 eV, by two HSE06 runs in our DFT code on r²SCAN's structures: the perfect supercell at its one k-point, and the crystal's own cell on a k-mesh. Having only one k-point shifts that level, usually downwards through the exact exchange, and counting the step from it cancels that error.", "A carrier is widely spread in the hybrid. In so small a cell its exchange with itself and the size correction then make its level too deep, so that isn't settled. In our tests such acceptors came out 0.15 to 0.35 eV deeper than measured.", "As the Fermi level rises through the gap, the defect's charge goes from 0 to −1. (0/−1) isn't settled, and came out 0.04 eV above the valence-band top and 0.71 eV below the conduction-band bottom. No positive state was found to be stable in the gap.", "Counting from the valence-band top, the study from r²SCAN's energies, in the same gap, has (0/−1) shallow, about 0.021 eV from the valence-band top by a hydrogen-like model.", "At a charge of −1, it has 1 Ge at 1.85 Å, 2 Cu at 1.98 Å and 1 Hg at 2.25 Å, where Se had 1 Ge at 2.39 Å, 2 Cu at 2.44 Å and 1 Hg at 2.66 Å. At a charge of 0, with one unpaired electron and 45% of the atoms' spin on two Cu and one N, it has 1 Ge at 1.85 Å, 2 Cu at 1.97 Å and 1 Hg at 2.26 Å, where Se had 1 Ge at 2.39 Å, 2 Cu at 2.44 Å and 1 Hg at 2.66 Å.", "At a charge of 0 a carrier has a wide orbital, which in so small a cell gains up to 0.13 eV too much by exchange with itself, so it may be bound that much less."]}, "run_times": {"this_property": ["Our DFT code, r²SCAN single point (8 atoms, 60 k-points): 12 s on 4 vCPUs (AMD EPYC).", "Our DFT code, HSE06 single point with band energies, 2 runs (8 atoms, 5×5×5 k-mesh): 2.3 min (bands at 1 k-point) and 3.5 min (bands at 5 k-points) on 16 vCPUs (AMD EPYC).", "Our DFT code, HSE06 single point (8 atoms, 5×5×5 k-mesh): 1.7 min on 16 vCPUs (AMD EPYC).", "Our DFT code, r²SCAN single point with band energies (8 atoms, 5×5×5 k-mesh, bands at 4 k-points): 12 s on 4 vCPUs (AMD EPYC).", "Our DFT code, r²SCAN DFPT permittivity and Born charges with their ground state (8 atoms, 48 k-points): 2.6 min on 16 vCPUs (AMD EPYC).", "Our DFT code, r²SCAN DFPT Γ-point phonons with their ground state (8 atoms, 48 k-points): 14 min on 16 vCPUs (AMD EPYC).", "pydefect, finite-size charge corrections, 8 runs: 2 to 3 s each on 4 vCPUs (AMD EPYC), summing to 18 s.", "Our DFT code, HSE06 single point of the perfect supercell for the step to the valence-band top (48 atoms, 1 k-point): 15 s on 16 vCPUs (Intel Xeon).", "Our DFT code, HSE06 single point with band edges for the step to the valence-band top (8 atoms, 125 k-points): 25 s on 16 vCPUs (Intel Xeon).", "Its runs, timed or not, include those on the perfect crystal, and the semilocal search for the defect's structures."]}}